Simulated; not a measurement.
{"material": "amorphous Si₈₆Ti₁₄ oxide", "family": "silicate glasses and oxynitrides", "design": {"base": "Si", "second": "Ti", "second_percent": 14, "third": null, "third_percent": 0, "fourth": null, "fourth_percent": 0, "nitrogen": 0}, "nominal_atomic_percent": {"O": 66.67, "Si": 28.67, "Ti": 4.67}, "method": "The learned potential PET-MAD-S 1.6 cooled 6 melts of about 100 atoms (starting temperature 4100 to 4500 K) at 90 to 99 K/ps, with its pressure corrected to DFT's, to 45% of their starting temperature, and then to 300 K in a few ps. r²SCAN+rVV10 then relaxed each glass's atoms and volume at 0 K. Springs kept the hot anions from pairing. So fast a quench leaves more disorder than a real glass has, and the composition may really crystallise or unmix. VASP then calculated the cells in r²SCAN+rVV10 at one k-point, without spin. A cell counts as relaxed if no force is over 0.15 eV/Å. A learned potential proposes how the ions follow a strain or a field, and directions in which it slides are pinned. That can leave one cell's modulus a fifth too high. The moduli are Voigt's averages, an upper bound. Neighbours are counted within 1.32 times the cation's usual distance to its three nearest anions, and their means are over the cations. The mean bond length averages each kind of bond's median. The formation energy is from the elements' crystals and molecules, whose runs had their own cutoff and k-meshes, with no correction. The electrons' responses are plain r²SCAN's. The spectrum is of independent electrons on a finer mesh, with the empty bands raised by HSE06's shift. Tauc's line is fitted where α is 30,000 to 100,000 per cm, and no gap is given where it ends well below the cells' lowest transitions. The index is at 633 nm, from ε∞ in a finite field, with that spectrum's dispersion.", "check_against_measurements": {"summary": "Against measurements on dense films and bulk glasses of oxides and oxynitrides, this method's mean error, and its root-mean-square error in a change, were: density 1% low and 5% (45 cases); Young's modulus 18% low and 21% (29 cases); index 1% high and 3% (34 cases); dielectric constant κ 3% low and 37% (76 cases); Tauc gap 13% low and 23% (31 cases, and 1 with no value). Over amorphous materials of all sorts, they were 1% high and 2% for 50 bond lengths, and 1% high and 13% for 53 coordination numbers. No formation energy or thermal conductivity was compared.", "properties": {"density": {"bar": "met", "least_change_taken_as_resolved": "12%"}, "Young's modulus": {"bar": "missed, with an error in a change of 21% (23% among films), against a bar of 11% and 64% for predicting no change", "least_change_taken_as_resolved": "26%"}, "refractive index": {"bar": "missed, with an error in a change of 4.1% among films, against a bar of 3.5% and 19% for predicting no change", "least_change_taken_as_resolved": "7%"}, "dielectric constant κ": {"bar": "missed, with an error in a change of 37% (45% among films), against a bar of 15% and 90% for predicting no change", "least_change_taken_as_resolved": "57%"}, "Tauc gap": {"bar": "missed, with an error in a change of 23%, against a bar of 9% and 39% for predicting no change", "least_change_taken_as_resolved": "26%"}, "mean bond length": {"bar": "missed, with an error in a change of 2.7% among films, against a bar of 2% and 22% for predicting no change", "least_change_taken_as_resolved": "4%"}, "mean coordination number": {"bar": "missed, with an error in a change of 13% (15% among films), against a bar of 10% and 69% for predicting no change", "least_change_taken_as_resolved": "17%"}}}, "density_g_per_cm3": {"mean": 2.372, "standard_error": 0.048, "cells": 6}, "youngs_modulus_gpa": {"mean": 62.384, "standard_error": 5.26, "cells": 6}, "refractive_index": {"mean": 1.547, "standard_error": 0.016, "cells": 4}, "static_dielectric_constant": {"mean": 4.559, "standard_error": 0.243, "cells": 4}, "tauc_gap_ev": {"mean": 5.187, "standard_error": 0.342, "cells": 4}, "mean_coordination": {"mean": 4.02, "standard_error": 0.01, "cells": 6}, "mean_bond_length_angstrom": {"mean": 1.65, "standard_error": 0.002, "cells": 6}, "formation_energy_ev_per_atom": {"mean": -3.003, "standard_error": 0.004, "cells": 6}, "reuss_lower_bound_on_youngs_modulus_gpa": 52.801, "neighbours": {"O": {"Si": {"number": 1.72, "median_distance_angstrom": 1.621}, "Ti": {"number": 0.29, "median_distance_angstrom": 1.821}}, "Si": {"O": {"number": 4.0, "median_distance_angstrom": 1.621}}, "Ti": {"O": {"number": 4.143, "median_distance_angstrom": 1.821}}}, "spectrum": {"note": "Near and below the gap it includes the defect states that so fast a quench leaves.", "photon_energy_ev": [4.2, 4.7, 5.2, 5.7, 6.2, 6.7, 7.2, 7.7, 8.2], "epsilon_2": [0.0, 0.0, 0.011, 0.192, 0.653, 0.853, 0.798, 0.986, 0.919]}, "notes_on_the_results": {"remarks": ["HSE06's highest filled and lowest empty levels at Γ, which may be a defect's, lie 5.60, 5.18, 5.75, 5.57 eV apart in the cells. It puts the six levels on each side of the gap 1.36 eV further apart, on average, than r²SCAN does.", "Tauc's line is fitted to the cells' mean r²SCAN spectrum of independent electrons, raised by that much, where α is 30,000 to 100,000 cm⁻¹. α first reaches 10,000 cm⁻¹ at 5.55 eV and 100,000 cm⁻¹ at 6.15 eV.", "The cells' own indices are 1.535, 1.585, 1.558, 1.510, and those cells' mean density is 2.360 g/cm³."]}, "run_times": ["melt and quench on the learned potential PET-MAD-S 1.6 (with VASP's single points, to correct its pressure), 6 runs (99 to 102 atoms): 4,666 to 8,070 s each on 4 vCPUs (AMD EPYC).", "r²SCAN+rVV10 relaxation in VASP, 6 runs (99 to 102 atoms): 449 to 2,709 s each on 16 vCPUs (AMD EPYC, Intel Xeon).", "r²SCAN response to a field in VASP, 4 runs (99 to 102 atoms): 1,548 to 2,677 s each on 16 vCPUs (AMD EPYC).", "r²SCAN response to a field in VASP (again, by damped steps, as the Born charges had missed their sum rule), 2 runs (99 to 102 atoms): 2,260 to 3,185 s each on 16 vCPUs (AMD EPYC).", "r²SCAN+rVV10 force constants in VASP, 4 runs (99 to 102 atoms): 777 to 1,335 s each on 16 vCPUs (AMD EPYC).", "r²SCAN+rVV10 elastic constants in VASP, 6 runs (99 to 102 atoms): 764 to 1,533 s each on 16 vCPUs (AMD EPYC, Intel Xeon).", "HSE06 levels in VASP, 4 runs (99 to 102 atoms): 205 to 268 s each on 16 vCPUs (AMD EPYC, Intel Xeon).", "r²SCAN optical spectrum in VASP, 4 runs (99 to 102 atoms): 366 to 877 s each on 16 vCPUs (AMD EPYC, Intel Xeon)."]}